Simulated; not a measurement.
{"formula": "K3Sr2NpSe6", "space_group": "C2/m", "property": "Mössbauer parameters", "of": {"nucleus": "237Np"}, "method": {"name": "r²SCAN+rVV10", "program": "dft", "known_error": "In our tests its isomer shifts missed 6 measured ones by 6 mm/s on average, of a range of 92."}, "notes": ["The parameters are for atoms at rest. They are calculated with harder PAW data than usual. Velocities are for the γ ray of 59.54 keV. The coupling is eQVzz, for the ground level's tabulated quadrupole moment Q of +3886 mb (Stone, IAEA, INDC(NDS)-0833, 2021).", "The isomer shift is against NpAl₂, from the density at the nucleus by a straight line that is fitted to the measured shifts of 6 sites. So few sites, of which only one is in a metal, make the known error itself unsure. The one of Np(VI) was missed by 16 mm/s when it was left out of the fit. We haven't compared this nucleus's calculated couplings with measured ones.", "Spin–orbit coupling is left out, which can move the gradients at and beside Np. In our tests it moved some heavy elements' by next to nothing, and Bi's in Bi₂Se₃ by over half.", "The gradients are those of the magnetic state, whose order, uneven filling of the orbitals or slight distortion can give a site a gradient or an asymmetry that the structure's symmetry forbids.", "The remaining notes are on the crystal's structure and ground state.", "A partly filled 5f shell has several states in r²SCAN, and a calculation can end in one that is up to 0.1 eV per atom above the lowest, with another gap and another ranking of the magnetic orders.", "The ground state's moments on neptunium are the spins alone, without the orbital moments that spin–orbit coupling brings. The real moments on neptunium, and their order, may be quite different, or they may vanish.", "r²SCAN puts the filled 5f levels of neptunium too high and the empty ones too low, so the real gap may be much wider than r²SCAN's.", "r²SCAN+rVV10 can choose the wrong magnetic order, or give one to a crystal that really has none."], "values": {"sites": {"Np": {"isomer_shift_mm_per_s": -12, "quadrupole_coupling_mm_per_s": null}}}, "structure": {"cell": {"a": 7.6, "b": 13.061, "c": 7.908, "beta": 108.51}, "sites": [["K", "2a", 0, 0, 0], ["K", "4g", 0, 0.3272, 0], ["Sr", "4h", 0, 0.1666, 0.5], ["Np", "2d", 0, 0.5, 0.5], ["Se", "4i", 0.2695, 0, 0.7117], ["Se", "8j", 0.2239, 0.3488, 0.7132]], "relaxed_in": "r²SCAN+rVV10", "starting_structure": "a calculated one from the Alexandria database"}, "ground_state": {"method": "r²SCAN+rVV10", "program": "dft", "energy_above_hull_meV_per_atom": null, "magnetic_order": "antiferromagnetic"}, "notes_on_the_results": {"notes": ["At Np the calculation gives a quadrupole coupling eQVzz of +5.09 mm/s, from Vzz = +2.60 at 76° to its shortest bond (to Se) and η = 0.63, with Vzz in 10²¹ V/m².", "No quadrupole coupling is given as a value, since the f shell may be partly filled, and this calculation can't be relied on for which of its orbitals are filled.", "No hyperfine field is given, since at Np it usually comes mostly from the 5f electrons' orbital moment, which needs spin–orbit coupling.", "The remaining notes are on the crystal's structure and ground state.", "The f electrons can settle in several states here, and a plain start needn't reach the lowest. So after a first relaxation and search of the magnetic orders, the DFT code searched for it, on coarse settings and with no symmetry imposed. The r²SCAN+rVV10 structure and order were then found again, starting from that search's orbitals. A lower state may still exist, as in a larger cell. The crystal isn't compared with competing phases, since their orbitals weren't searched in that way. The ground state wasn't run with spin–orbit coupling."]}, "run_times": {"this_property": ["r²SCAN+rVV10 single point with electric field gradients (24 atoms, 72 k-points, spin-polarised, 800 eV cutoff): 23 min on 16 vCPUs (Intel Xeon)."]}}